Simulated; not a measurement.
{"formula": "AgBiF4", "space_group": "I4_1/amd", "property": "spin–orbit splittings at the band edges", "method": {"name": "r²SCAN with spin–orbit coupling", "program": "dft", "known_error": "In our tests on 11 semiconductors with no atom heavier than tellurium, r²SCAN's split-off energies were typically 5% under the measured ones (in Carrier and Wei, arXiv:cond-mat/0403409), while its gaps are usually too narrow, and its spin splittings have had only one test against measurement (Sakano et al., arXiv:1205.3005)."}, "notes": ["The bands, and so the gap, were made self-consistent with spin–orbit coupling, with no atom moved.", "The crystal has an inversion, which with time reversal keeps every level twofold, so no band's spins are split.", "Coordinates of k are in the reciprocal axes of the conventional cell.", "The remaining notes are on the crystal's structure and ground state.", "r²SCAN puts Cu's and Ag's filled d levels too high, so such a compound's gap is typically 1 to 2 eV too narrow, and can close.", "With spin–orbit coupling a gap in r²SCAN is usually too narrow, so it needn't be nearer the real one than the gap without."], "structure": {"origin_choice": 2, "cell": {"a": 5.708, "c": 11.148}, "sites": [["Ag", "4a", 0, 0.75, 0.125], ["Bi", "4b", 0, 0.25, 0.375], ["F", "16f", 0.2728, 0, 0]], "relaxed_in": "r²SCAN", "starting_structure": "a calculated one from the Open Quantum Materials Database"}, "values": {"r²SCAN_gap_without_the_coupling_eV": 3.38, "r²SCAN_gap_with_the_coupling_eV": 2.8, "valence_top_at": "Γ", "conduction_bottom_at": "near k = (0.6, 0, 0.02)", "valence_spin_splitting_meV": 0, "valence_spin_splitting_coefficient_α_eV_Å": 0, "conduction_spin_splitting_meV": 0, "conduction_spin_splitting_coefficient_α_eV_Å": 0}, "ground_state": {"method": "r²SCAN", "program": "dft", "energy_above_hull_meV_per_atom": 17, "magnetic_order": "none"}, "notes_on_the_results": {"notes": ["Without the coupling, neither edge is a threefold level that lies clear of the other bands, so no split-off energy is given."]}, "run_times": {"this_property": ["r²SCAN+SOC single point with band energies (12 atoms, 75 k-points, with a search for the band edges over many further k-points): 13 s on 16 vCPUs (AMD EPYC)."]}}